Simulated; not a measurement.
{"formula": "Al(SeO4)F", "space_group": "C2/c", "property": "lattice thermal conductivity", "of": {"temperature_K": 600}, "method": {"name": "the phonons' Boltzmann equation with three-phonon, four-phonon and isotope scattering, and wave-like tunnelling between branches, on forces from r²SCAN", "program": "The DFT code, phono3py 4.13 and FourPhonon 1.3, with our own scripts for the force constants", "known_error": "In our test of r²SCAN near 300 K on 7 crystals with such strongly damped phonons, it was typically a factor of 1.4 from the measured value, and mostly too low."}, "notes": ["The crystal is taken as perfectly ordered, and any mixing of its elements on one kind of site, as in a solid solution, would usually lower the conductivity, and greatly if their masses differ widely.", "The conductivity is a mean over directions, for the perfect lattice as it is at 0 K, whether or not that survives to this temperature.", "The force constants were fitted to the forces in 100 randomly displaced supercells, with Born charges found by perturbation theory with r²SCAN.", "The strongest bonds set the cubic forces' share, which says little of a loosely held atom.", "The carriers' medians are weighted by the heat that each mode carries, and that of the free path needn't be the product of the other two. These medians follow whichever modes still carry the heat, so more scattering can raise them.", "Branches are counted from the lowest at each wavevector.", "The phonons' mesh has 490 wavevectors, and a listed mode's share of the heat is that of all its equivalent wavevectors together. The modes nearest Γ also stand for the longer waves that the mesh misses, so their shares, and those of the lowest frequencies, depend on the mesh. The four-phonon rates are sampled at random, so the lifetime and share of a mode that is scattered mostly that way can be far off.", "Tunnelling between branches is in the conductivity, and is left out of the shares of the heat and of the medians.", "An element's sites are numbered in the order in which the structure lists them.", "Wavevectors q are in the reciprocal axes of the conventional cell.", "The remaining notes are on the crystal's structure and ground state.", "The gap in r²SCAN is typically 20 to 30% too narrow, by our tests."], "caution": "Some of these results are doubtful; see the notes after them.", "values": {"conductivity_W_per_m_K": 3.2, "conductivity_by_axis_W_per_m_K": {"a": 3.0, "b": 3.0, "c": 3.1}, "principal_conductivities_W_per_m_K": [2.8, 3.0, 3.7], "isotopically_pure_conductivity_W_per_m_K": 3.2, "conductivity_in_100_nm_grains_W_per_m_K": 2.9, "frequency_below_which_heat_is_carried_in_100_nm_grains_cm-1": {"50%": 107, "90%": 403}, "percent_of_heat_by_the_lowest_three_branches_in_100_nm_grains": 53, "lattice_thermal_diffusivity_mm2_per_s": 1.0, "isochoric_heat_capacity_MJ_per_m3_K": 3.07, "heat_carriers": {"median_free_path_nm": 4.5, "median_speed_km_per_s": 3.1, "median_lifetime_ps": 1.6, "percent_of_heat_capacity_that_carries_half_the_heat": 2.6}, "frequency_below_which_heat_is_carried_cm-1": {"50%": 97, "90%": 391}, "percent_of_heat_by_frequency_cm-1": {"0 to 50": 20, "50 to 100": 32, "100 to 150": 16, "150 to 200": 7, "200 to 250": 4, "250 to 300": 4, "300 to 350": 5, "350 to 400": 4, "400 to 450": 4, "450 to 500": 2, "over 500": 4}, "percent_of_heat_by_branch": {"1": 25, "2": 23, "3": 10, "4": 6, "5": 3, "6": 3, "7 to 42": 30}, "modes_that_carry_the_most_heat": [{"branch": 2, "at": "q = (0, 0, 1/7)", "equivalent_wavevectors": 2, "frequency_cm-1": 34, "speed_km_per_s": 4.3, "lifetime_ps": 18, "percent_of_heat": 2.4}, {"branch": 3, "at": "q = (1/7, 0, 0)", "equivalent_wavevectors": 2, "frequency_cm-1": 51, "speed_km_per_s": 6.5, "lifetime_ps": 6.5, "percent_of_heat": 1.9}, {"branch": 1, "at": "q = (1/7, 0, 0)", "equivalent_wavevectors": 2, "frequency_cm-1": 26, "speed_km_per_s": 3.4, "lifetime_ps": 23, "percent_of_heat": 1.9}, {"branch": 1, "at": "q = (1/7, 1/5, 0)", "equivalent_wavevectors": 4, "frequency_cm-1": 34, "speed_km_per_s": 3.3, "lifetime_ps": 13, "percent_of_heat": 1.9}, {"branch": 1, "at": "q = (0, 0, 1/7)", "equivalent_wavevectors": 2, "frequency_cm-1": 22, "speed_km_per_s": 3.1, "lifetime_ps": 28, "percent_of_heat": 1.9}, {"branch": 1, "at": "q = (0, 1/5, 0)", "equivalent_wavevectors": 2, "frequency_cm-1": 25, "speed_km_per_s": 3.0, "lifetime_ps": 22, "percent_of_heat": 1.6}, {"branch": 1, "at": "q = (1/7, 1/5, −1/7)", "equivalent_wavevectors": 4, "frequency_cm-1": 35, "speed_km_per_s": 3.5, "lifetime_ps": 9.7, "percent_of_heat": 1.6}, {"branch": 1, "at": "q = (0, 1/5, 1/7)", "equivalent_wavevectors": 4, "frequency_cm-1": 42, "speed_km_per_s": 3.6, "lifetime_ps": 7.5, "percent_of_heat": 1.3}], "heat_capacity_weighted_anharmonic_linewidth_percent_of_frequency": 4.1, "cubic_forces_at_classical_thermal_displacements_percent_of_harmonic": 20, "four_phonon_percent_of_heat_carrying_phonons_scattering": 25, "tunnelling_percent_of_conductivity": 22}, "structure": {"cell": {"a": 6.591, "b": 8.148, "c": 6.902, "beta": 115}, "sites": [["Al", "4a", 0, 0, 0], ["Se", "4e", 0, 0.3239, 0.25], ["O", "8f", 0.1017, 0.211, 0.1149], ["O", "8f", 0.1964, 0.4413, 0.4181], ["F", "4e", 0, 0.9329, 0.25]], "relaxed_in": "r²SCAN", "starting_structure": "a guess, made by putting other elements into another crystal's structure, and relaxing or resizing it with learned potentials"}, "ground_state": {"method": "r²SCAN", "program": "dft", "energy_above_hull_meV_per_atom": 0, "magnetic_order": "none"}, "notes_on_the_results": {"notes": ["The direction of the lowest principal value lies 31° from a.", "The conductivity would be 44% higher without four-phonon scattering, and 1% lower in the relaxation-time approximation.", "Our own correction for the longest sound waves, which phono3py's mesh samples poorly, gives 7% of the conductivity.", "The grains' walls are taken to scatter every phonon. The conductivity in grains includes 0.69 W/(m K) of tunnelling, which was calculated again with the walls' scattering added to the modes' widths.", "Tunnelling isn't calculated again for the mean values without four-phonon scattering and with one isotope of each element, but is held at 0.69 W/(m K).", "By the fitted force constants, the lowest optical mode at Γ is 59 cm⁻¹, with 77% of its kinetic energy on O (54% on O2 and 23% on O1) and 19% on Se; and the lowest mode of the waves that double the cell, at q = (1/2, 1/2, 1/2), is 64 cm⁻¹, with 79% of its kinetic energy on O (50% on O2 and 29% on O1) and 13% on Se. A mode can be low because its atoms are heavy, so these shares needn't show which atom is held most loosely.", "At 600 K its phonons are strongly damped. Heat then also shifts their frequencies, which is left out, and can change the value by a third or more.", "A separate calculation of its harmonic spectrum, by frozen waves, found no imaginary mode at its own wavevectors.", "The remaining notes are on the crystal's structure and ground state.", "The crystal's relaxation moved far from the starting structure.", "The crystal's relaxation began in space group P-1 with 14 atoms in the primitive cell, and ended within 0.03 Å of the higher symmetry of space group C2/c."]}, "run_times": {"this_property": ["Drawing of randomly displaced supercells: 2 s on 4 vCPUs (AMD EPYC).", "r²SCAN single point, 56 runs: from 6 s (56 atoms, 2×2×2 k-mesh) to 13 s (70 atoms, 12 k-points) on 16 vCPUs (AMD EPYC), summing to 8.5 min.", "r²SCAN single point, 48 runs: from 11 s (42 atoms, 4 k-points) to 24 s (42 atoms, 12 k-points) on 4 vCPUs (AMD EPYC), summing to 14 min.", "r²SCAN DFPT permittivity and Born charges with their ground state (14 atoms, 72 k-points, further k-points of its own for the field's response): 14 s on 16 vCPUs (AMD EPYC).", "phono3py and FourPhonon, phonon Boltzmann transport with three-phonon scattering and randomly sampled four-phonon processes, after a fit of force constants to given forces (14 atoms, 490 three-phonon q-points): 4.3 min on 16 vCPUs (Intel Xeon).", "Together these used 4.4 vCPU-hours."]}}